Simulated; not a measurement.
{"material": "AlN with Mg on 16.7% of the cation sites and Si on 16.7% of the cation sites, as a (0001) film at +1% biaxial strain", "wanted": "its permittivity, stiffness and piezoelectric constants", "series": ["AlN with 8 Mg on cation sites and 8 X on cation sites, in a cell of 48 formula units, as a film at +1% strain: the element X changes", "AlN with n Mg on cation sites and n Si on cation sites, in a cell of 48 formula units, as a film at +1% strain: the number n changes", "AlN with 8 Mg on cation sites and 8 Si on cation sites, in a cell of 48 formula units, as a film: the strain changes", "AlN with 8 X on cation sites and 8 Si on cation sites, in a cell of 48 formula units, as a film at +1% strain: the element X changes"], "method": "Plane-wave PAW DFT in our DFT code, at 0 K, in a neutral periodic cell of 48 formula units, Al32Mg8Si8N48, with a smooth cutoff centred at 570 eV (510 in HSE06). Structures were searched with the learned potential PET-MAD, and relaxed on the forces of r²SCAN+rVV10. The cations are in one fixed quasi-random arrangement. The film is a bulk cell with no surfaces, whose plane is held at this strain from the same composition's stress-free wurtzite phase (positive is tensile). Its height is free. Values in r²SCAN, PBEsol and LDA are each relaxed again in that functional, on its own lattice. Gaps are between the last filled and the first empty level on four k-points that include Γ, after a search for lower electronic states, and HSE06's are on the r²SCAN+rVV10 structures. Optical permittivities and Born charges are by perturbation theory, on k-points that our DFT code refines. The ions' harmonic response, the stiffness and the Berry phases are by finite differences on the k-point (¼, ¼, ¼).", "definitions": "Permittivities are relative and at fixed strain, stiffnesses are at fixed field, and piezoelectric constants are the proper ones. All are those of one domain, with no part from moving walls, hopping defects or a change of phase. Axis 3 is c, from a cation to the anion that it bonds along c, and the tensors are averaged about it. d33f = e33/C33 and e31f = e31 − e33·C13/C33 are a clamped film's, kt² = e33²/(e33² + ε₀·ε33·C33), and the sound speed is the longitudinal one at open circuit. Stiffnesses are the slopes of the stress in the strained state, and C13 is that of σ3. The effective polar frequency is that at which one vibration with all the Born charges' strength would give the ions' part of the permittivity. The shifts are means along axis 3, for a field or a strain along it, and linearity is tested only there. Coordinations are Hoppe's effective ones.", "known_errors": ["Mean errors of r²SCAN+rVV10 against measurements at room temperature, with marks that were set beforehand: undoped wurtzites' stiffness, 5% on 15 values (mark 10%); undoped wurtzites' piezoelectric constants, 17% on 6 values (mark 20%); undoped wurtzites' static permittivity, 8% on 5 values (mark 15%); AlScN's stiffness, 5% on 14 values (mark 10%) and 8% on 6 changes with doping (mark 50%); AlScN's piezoelectric constants e, 10% on 11 values (mark 20%) and 22% on 2 changes with doping (mark 50%); AlScN's piezoelectric constants d, 13% on 7 values (mark 30%); d33 in wurtzite alloys other than AlScN, 57% on 4 values (mark 30%), which misses; their gain in d33, 37% on 6 changes with doping (mark 50%); AlN alloys' coupling, 36% on 7 values (mark 30%) and 65% on 2 changes with doping (mark 50%), which misses; AlN alloys' sound speed, 6% on 5 values (mark 7%) and 20% on 3 changes with doping (mark 50%); AlN alloys' static permittivity, 19% on 8 values (mark 20%); wurtzites' optical permittivity, 12% on 11 values (mark 10%) and 37% on 5 changes with doping (mark 50%), which misses.", "For AlN and its alloys alone, the sizes were off by these amounts: static permittivity −35 to +15% (9 values); constants e −13 to +24% (14 values); constants d −22 to +28% (9 values); coupling −4 to +94% (7 values); stiffness −16 to +14% (19 values); optical permittivity −6 to −3% (3 values).", "Most alloys' measured values are films' or resonators', and laboratories differ by up to about half, so that error may not all be the method's. Strained films, GaN's piezoelectric constants and hosts other than AlN, GaN and ZnO weren't checked against measurements.", "Against denser k-meshes, in three alloys, the semilocal permittivities, stiffnesses and e33 moved by 0.2% at most, and the shears' e by under 2%.", "In 8 polar cells VASP, along our DFT code's patterns of shifts, differed on average by 12.6% in the ions' part of ε33, 1.2% in e33 and 0.3% in C33.", "In 12 nitride alloys, the standard deviation between two or three quasi-random arrangements was 0 to 8% in e33, 1 to 12% in d33f and 0 to 5% in ε33."], "phases": {"wurtzite": {"static_permittivity_33": {"r²SCAN+rVV10": 9.55, "r²SCAN": 9.58, "PBEsol": 10.27, "LDA": 9.99}, "static_permittivity_11": {"r²SCAN+rVV10": 8.29, "r²SCAN": 8.33, "PBEsol": 8.85, "LDA": 8.61}, "optical_permittivity_33": {"r²SCAN+rVV10": 4.43, "r²SCAN": 4.41, "PBEsol": 4.84, "LDA": 4.73}, "optical_permittivity_11": {"r²SCAN+rVV10": 4.26, "r²SCAN": 4.25, "PBEsol": 4.64, "LDA": 4.54}, "e33_C_per_m2": {"r²SCAN+rVV10": 1.64, "r²SCAN": 1.59, "PBEsol": 1.72, "LDA": 1.79}, "e31_C_per_m2": {"r²SCAN+rVV10": -0.52, "r²SCAN": -0.5, "PBEsol": -0.56, "LDA": -0.58}, "e15_C_per_m2": {"r²SCAN+rVV10": -0.24, "r²SCAN": -0.22, "PBEsol": -0.27, "LDA": -0.29}, "d33f_pm_per_V": {"r²SCAN+rVV10": 5.12, "r²SCAN": 4.95, "PBEsol": 5.85, "LDA": 5.83}, "e31f_C_per_m2": {"r²SCAN+rVV10": -1.05, "r²SCAN": -1.0, "PBEsol": -1.16, "LDA": -1.22}, "thickness_coupling_kt2_percent": {"r²SCAN+rVV10": 9.0, "r²SCAN": 8.5, "PBEsol": 10.0, "LDA": 10.6}, "C33_GPa": {"r²SCAN+rVV10": 321, "r²SCAN": 321, "PBEsol": 294, "LDA": 308}, "C11_GPa": {"r²SCAN+rVV10": 357, "r²SCAN": 355, "PBEsol": 331, "LDA": 348}, "C12_GPa": {"r²SCAN+rVV10": 119, "r²SCAN": 116, "PBEsol": 115, "LDA": 123}, "C13_GPa": {"r²SCAN+rVV10": 104, "r²SCAN": 101, "PBEsol": 103, "LDA": 109}, "C44_GPa": {"r²SCAN+rVV10": 117, "r²SCAN": 117, "PBEsol": 107, "LDA": 111}, "sound_speed_along_c_km_per_s": {"r²SCAN+rVV10": 10.52, "r²SCAN": 10.51, "PBEsol": 10.17, "LDA": 10.31}, "gap_eV": {"r²SCAN+rVV10": 3.42, "r²SCAN": 3.42, "PBEsol": 2.77, "LDA": 3.0, "HSE06": 4.22}, "lattice_constants_A": {"r²SCAN+rVV10": [3.147, 4.952], "r²SCAN": [3.151, 4.96], "PBEsol": [3.157, 4.961], "LDA": [3.131, 4.92]}, "what_explains_them_in_r²SCAN+rVV10": {"c_over_a": 1.573, "mean_u": 0.3848, "least_and_most_buckling_of_a_column_A": [0.4, 0.69], "volume_per_cation_site_A3": 21.24, "density_g_per_cm3": 3.184, "by_element": {"Al": {"coordination": 3.9, "bond_A": 1.893, "bader_charge_e": 2.5, "born_charge_11_33_e": [2.56, 2.71], "shift_against_N_pm_per_MV_per_cm": 0.23, "shift_against_N_pm_per_percent_of_strain": 0.99}, "Mg": {"coordination": 3.9, "bond_A": 2.041, "bader_charge_e": 1.7, "born_charge_11_33_e": [1.83, 1.99], "shift_against_N_pm_per_MV_per_cm": 0.27, "shift_against_N_pm_per_percent_of_strain": 1.5}, "Si": {"coordination": 3.9, "bond_A": 1.775, "bader_charge_e": 3.14, "born_charge_11_33_e": [3.1, 3.16], "shift_against_N_pm_per_MV_per_cm": 0.18, "shift_against_N_pm_per_percent_of_strain": 0.66}, "N": {"coordination": 3.7, "bond_A": 1.878, "bader_charge_e": -2.47, "born_charge_11_33_e": [-2.52, -2.67]}}, "mean_stress_in_the_plane_GPa": 4.2, "effective_polar_frequency_11_33_per_cm": [636, 594], "ions'_part_of_the_permittivity_33": {"linear": 5.13, "between fields of ±1 MV/cm": 5.12}, "with_the_ions_clamped": {"e33_C_per_m2": -0.37, "C33_GPa": 447}, "ions'_part_of_e33_C_per_m2": {"linear": 2.01, "between strains of ±0.5%": 2.01}}}}, "changes": {"from": "AlN with Mg on 16.7% of the cation sites and Si on 16.7% of the cation sites, as a (0001) film at 0% biaxial strain", "the wurtzite phase's static permittivity along c": {"r²SCAN+rVV10": 0.18, "r²SCAN": 0.17, "PBEsol": 0.21, "LDA": 0.21, "methods_agree_on_the_sign": "yes"}, "the wurtzite phase's e33, in C/m²": {"r²SCAN+rVV10": 0.19, "r²SCAN": 0.2, "PBEsol": 0.21, "LDA": 0.2, "methods_agree_on_the_sign": "yes"}, "the wurtzite phase's d33 with its plane clamped, in pm/V": {"r²SCAN+rVV10": 0.96, "r²SCAN": 0.94, "PBEsol": 1.13, "LDA": 1.12, "methods_agree_on_the_sign": "yes"}, "the wurtzite phase's thickness coupling kt², in %": {"r²SCAN+rVV10": 2.2, "r²SCAN": 2.2, "PBEsol": 2.6, "LDA": 2.7, "methods_agree_on_the_sign": "yes"}, "the wurtzite phase's C33, in GPa": {"r²SCAN+rVV10": -27, "r²SCAN": -26, "PBEsol": -27, "LDA": -28, "methods_agree_on_the_sign": "yes"}}, "r²SCAN+rVV10_structure_of_the_wurtzite_phase": {"cell_A": [[9.442, 0.0, 0.0], [0.0, 10.903, 0.0], [0.0, 0.0, 9.904]], "fractional_positions": {"Al": "0.9978 0.9949 0.9998; 0.1696 0.2480 0.0023; 0.0032 0.1641 0.2498; 0.0002 0.9978 0.5013; 0.1689 0.2509 0.5030; 0.0012 0.1663 0.7496; 0.1637 0.4162 0.7454; 0.9935 0.6667 0.2489; 0.1683 0.9170 0.2490; 0.0039 0.5006 0.5034; 0.9990 0.6660 0.7482; 0.1645 0.9126 0.7496; 0.3309 0.1635 0.2488; 0.4976 0.4195 0.2500; 0.4979 0.2495 0.5023; 0.3321 0.5024 0.0035; 0.4996 0.7457 0.9963; 0.5036 0.9217 0.2523; 0.5061 0.7544 0.5010; 0.5023 0.9125 0.7537; 0.8365 0.2526 0.9973; 0.6660 0.1684 0.2503; 0.6661 0.0021 0.5018; 0.8349 0.2468 0.5014; 0.6641 0.1706 0.7487; 0.8357 0.4174 0.7467; 0.6674 0.4988 0.9991; 0.8284 0.9194 0.2540; 0.6658 0.5005 0.5021; 0.8332 0.7540 0.5035; 0.6683 0.6658 0.7502; 0.8344 0.9207 0.7521", "Mg": "0.1663 0.4135 0.2468; 0.3358 0.9974 0.9898; 0.3348 0.9984 0.5019; 0.3368 0.1655 0.7480; 0.5020 0.4166 0.7479; 0.3347 0.6720 0.7447; 0.6656 0.0041 0.9951; 0.8271 0.7527 0.9938", "Si": "0.0011 0.4995 0.0003; 0.1700 0.7431 0.0002; 0.1570 0.7501 0.5001; 0.4989 0.2568 0.0039; 0.3354 0.6630 0.2508; 0.3266 0.4960 0.5055; 0.8340 0.4179 0.2502; 0.6690 0.6657 0.2559", "N": "0.9985 0.9956 0.1937; 0.1646 0.2394 0.1889; 0.0010 0.1657 0.4405; 0.1720 0.4239 0.4503; 0.0028 0.0013 0.6904; 0.1548 0.2558 0.6912; 0.0023 0.1658 0.9439; 0.1574 0.4221 0.9503; 0.9794 0.5022 0.1815; 0.1751 0.7395 0.1867; 0.0057 0.6669 0.4400; 0.1540 0.8966 0.4369; 0.9985 0.5019 0.6917; 0.1522 0.7507 0.6735; 0.0192 0.6537 0.9475; 0.1527 0.8915 0.9449; 0.3338 0.9953 0.2038; 0.5021 0.2555 0.1878; 0.3328 0.1794 0.4370; 0.4888 0.4289 0.4422; 0.3312 0.9842 0.7080; 0.5114 0.2476 0.6823; 0.3455 0.1864 0.9559; 0.4983 0.4147 0.9623; 0.3420 0.5144 0.1943; 0.5016 0.7353 0.2024; 0.3203 0.6633 0.4356; 0.5134 0.9102 0.4380; 0.3223 0.4982 0.6772; 0.5150 0.7502 0.6833; 0.3234 0.6674 0.9537; 0.5047 0.9002 0.9405; 0.6684 0.0049 0.2022; 0.8336 0.2646 0.1930; 0.6683 0.1723 0.4388; 0.8373 0.4189 0.4288; 0.6688 0.0034 0.6937; 0.8356 0.2519 0.6926; 0.6588 0.1926 0.9446; 0.8460 0.4245 0.9436; 0.6765 0.5039 0.2008; 0.8203 0.7456 0.2065; 0.6686 0.6635 0.4327; 0.8341 0.9171 0.4456; 0.6821 0.5051 0.6858; 0.8356 0.7501 0.6945; 0.6541 0.6545 0.9396; 0.8422 0.9235 0.9353"}}, "run_times": ["one phase's search with PET-MAD, and its r²SCAN+rVV10 relaxations in our DFT code, 2 runs (96 atoms): 197 to 294 s each on 4 vCPUs (AMD EPYC).", "one phase's r²SCAN+rVV10 relaxations in our DFT code as a clamped film, with starts and steps from PET-MAD (96 atoms): 140 s on 8 vCPUs (AMD EPYC).", "r²SCAN+rVV10 relaxations and responses to fields and strains, for 1 phase, in our DFT code (96 atoms): 1,070 s on 16 vCPUs (Intel Xeon).", "the phases relaxed again in r²SCAN, in our DFT code, with steps from PET-MAD (96 atoms): 183 s on 8 vCPUs (Intel Xeon).", "r²SCAN relaxations and responses to fields and strains, for 1 phase, in our DFT code (96 atoms): 1,332 s on 16 vCPUs (Intel Xeon).", "the phases relaxed again in PBEsol, in our DFT code, with steps from PET-MAD (96 atoms): 68 s on 8 vCPUs (Intel Xeon).", "PBEsol relaxations and responses to fields and strains, for 1 phase, in our DFT code (96 atoms): 1,505 s on 16 vCPUs (Intel Xeon).", "the phases relaxed again in LDA, in our DFT code, with steps from PET-MAD (96 atoms): 93 s on 8 vCPUs (Intel Xeon).", "LDA relaxations and responses to fields and strains, for 1 phase, in our DFT code (96 atoms): 367 s on 16 vCPUs (AMD EPYC).", "HSE06 single points in our DFT code, with a search for lower electronic states (96 atoms): 11 s on one H100."]}